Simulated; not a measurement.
{"formula": "NbFeNiRh", "space_group": "Pmmm", "property": "electric field gradients and quadrupole couplings", "method": {"name": "r²SCAN", "program": "our DFT code", "known_error": "In our tests on 74 crystals, none a known magnet or with a U, 83 quadrupole couplings lay typically 10% from the measured ones, but small ones can be far off, and in four salts with nearly degenerate d orbitals Fe's Mössbauer splittings were mostly 1.6 to 3 times too large."}, "notes": ["The gradients are for atoms at rest. Vzz is the tensor's principal value of largest size. A coupling is the size of eQVzz/h, for the isotope's tabulated quadrupole moment Q (Stone, IAEA, INDC(NDS)-0833, 2021).", "The gradient at Ni is less sure than the known error says. In our repeats of gradients over 0.3 × 10²¹ V/m² that passed our other checks, our DFT code's and VASP's sizes differed by over a quarter at 17 of 48 sites of Ni and 12 of 44 of Ir, against 4% of all others.", "The gradients are those of the magnetic state, whose order, uneven filling of the orbitals or slight distortion can give a site a gradient or an asymmetry that the structure's symmetry forbids. Where it makes a site's atoms differ, the largest is given. An NQR line leaves out the hyperfine field of that order, which would split it.", "The remaining notes are on the crystal's structure and ground state.", "r²SCAN puts the magnetic metals Cr, Fe and Co too low in energy beside many of their compounds, so one that has been made can seem unstable, most of all where that element is among its competing phases.", "r²SCAN can give a metal moments that are too large, or that the real one lacks, and can choose the wrong order."], "caution": "Some of these results are doubtful; see the notes after them.", "structure": {"cell": {"a": 3.753, "b": 3.757, "c": 3.765}, "sites": [["Nb", "1a", 0, 0, 0], ["Fe", "1f", 0.5, 0.5, 0], ["Ni", "1g", 0, 0.5, 0.5], ["Rh", "1d", 0.5, 0, 0.5]], "relaxed_in": "r²SCAN", "starting_structure": "a calculated one from the Alexandria database"}, "values": {"sites": {"Nb": {"Vzz_1e21_V_per_m2": -0.68, "asymmetry": 0.33, "Vzz_axis": "along a", "isotope": "93Nb", "quadrupole_coupling_size_MHz": 5.26, "highest_NQR_line_MHz": 0.869}, "Fe": {"Vzz_1e21_V_per_m2": 2.88, "asymmetry": 0.97}, "Ni": {"Vzz_1e21_V_per_m2": -1.37, "asymmetry": 0.29, "isotope": "61Ni", "quadrupole_coupling_size_MHz": 5.38, "highest_NQR_line_MHz": 2.73}, "Rh": {"Vzz_1e21_V_per_m2": -4.49, "asymmetry": 0.56}}}, "ground_state": {"method": "r²SCAN", "program": "our DFT code", "energy_above_hull_meV_per_atom": 42, "magnetic_order": "ferrimagnetic"}, "notes_on_the_results": {"notes": ["By Löwdin's projections, Nb's d orbitals hold 4.35 electrons, and dxy + dx²−y² − (dxz + dyz)/2 − dz² is −0.01, with z along the axis of Vzz. These counts move charge from anions to cations, so they compare only between sites with like neighbours, and to about 0.03 electron. A positive imbalance makes Vzz more positive, but uneven p orbitals, which aren't counted, often outweigh it.", "At Fe, Ni and Rh, a coarser mesh of k-points may change the gradient by up to a quarter, or by 0.04 × 10²¹ V/m² where it is small.", "Where the asymmetry is near 1, Vzz's sign and axis say little."]}, "run_times": {"this_property": ["Our DFT code, r²SCAN single point with electric field gradients, 2 runs (4 atoms, spin-polarised): 57 s (7,514 k-points) and 2.5 min (18,522 k-points) on 16 vCPUs (AMD EPYC).", "Our DFT code, r²SCAN single point (4 atoms, 4,056 k-points, spin-polarised): 47 s on 16 vCPUs (AMD EPYC).", "Together these used 67 vCPU-minutes."]}}